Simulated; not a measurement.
{"material": "amorphous P₁₃Te₇₆Se₁₁", "family": "selector and phase-change alloys", "design": {"base": "Te", "second": "Se", "second_percent": 11, "third": "P", "third_percent": 13, "fourth": null, "fourth_percent": 0}, "nominal_atomic_percent": {"P": 13.0, "Se": 11.0, "Te": 76.0}, "method": "A learned potential (a NEP) cooled 6 melts of about 100 atoms (starting temperature 1200 K) at 0.7 to 2.1 K/ps, under 0.3 GPa, and another, PET-MAD, annealed them. r²SCAN+rVV10 then relaxed each glass's atoms and volume at 0 K. The melts were cooled under a load, which was chosen to bring six trial glasses near their measured densities. So fast a quench leaves more disorder than a real glass has, and the composition may really crystallise or unmix. VASP then calculated the cells in r²SCAN+rVV10 at one k-point, without spin. A cell counts as relaxed if no force is over 0.15 eV/Å. A learned potential proposes how the ions follow a strain or a field, and directions in which it slides are pinned. That can leave one cell's modulus a fifth too high. The moduli are Voigt's averages, an upper bound. Neighbours are counted within 0.4 Å of the sum of their covalent radii but not across four-membered rings, and their means are over the atoms. The mean bond length averages each kind of bond's median. The formation energy is from the elements' crystals and molecules, whose runs had their own cutoff and k-meshes, with no correction. The electrons' responses are plain r²SCAN's. The spectrum is of independent electrons on a finer mesh, with the empty bands raised by HSE06's shift. Tauc's line is fitted where α is 100,000 to 400,000 per cm. The index is at 1550 nm, from that spectrum alone. The index leaves out the defects' absorption, below the Tauc gap or under 0.25 eV in r²SCAN. A nearly gapless cell's index can be a fifth from the others'.", "check_against_measurements": {"summary": "Against measurements on chalcogenide films and glasses, this method's mean error, and its root-mean-square error in a change, were: density 3% low and 4% (32 cases, and 1 with no value); Young's modulus 14% low and 20% (32 cases); index 7% high and 11% (18 cases); dielectric constant κ 4% high and 24% (8 cases, and 2 with no value); Tauc gap 22% low and 29% (27 cases). Over amorphous materials of all sorts, they were 1% high and 2% for 50 bond lengths, and 1% high and 13% for 53 coordination numbers. Between like materials the Tauc gap did no better than predicting no change. There were too few cases to judge dielectric constant κ. No formation energy or thermal conductivity was compared.", "properties": {"density": {"bar": "met", "least_change_taken_as_resolved": "10%"}, "Young's modulus": {"bar": "missed, with an error in a change of 20%, against a bar of 13% and 44% for predicting no change", "least_change_taken_as_resolved": "22%"}, "refractive index": {"bar": "missed, with an error in a change of 11%, against a bar of 3.5% and 22% for predicting no change", "least_change_taken_as_resolved": "13%"}, "mean bond length": {"bar": "missed, with an error in a change of 2.7% among films, against a bar of 2% and 22% for predicting no change", "least_change_taken_as_resolved": "4%"}, "mean coordination number": {"bar": "missed, with an error in a change of 13% (15% among films), against a bar of 10% and 69% for predicting no change", "least_change_taken_as_resolved": "17%"}}, "failed": {"Tauc gap, between like materials": "an error in a change of 29%, against a bar of 9% and 24% for predicting no change"}}, "remarks": ["Tauc's line is fitted to the cells' mean r²SCAN spectrum of independent electrons, raised by that much, where α is 100,000 to 400,000 cm⁻¹."], "density_g_per_cm3": {"mean": 5.358, "standard_error": 0.021, "cells": 6}, "youngs_modulus_gpa": {"mean": 19.279, "standard_error": 1.038, "cells": 6}, "refractive_index": {"mean": 4.687, "standard_error": 0.116, "cells": 4}, "tauc_gap_ev": {"mean": 0.297, "standard_error": 0.302, "cells": 4}, "mean_coordination": {"mean": 2.32, "standard_error": 0.03, "cells": 6}, "mean_bond_length_angstrom": {"mean": 2.701, "standard_error": 0.007, "cells": 6}, "formation_energy_ev_per_atom": {"mean": 0.125, "standard_error": 0.001, "cells": 6}, "reuss_lower_bound_on_youngs_modulus_gpa": 17.622, "neighbours": {"P": {"P": {"number": 1.436, "median_distance_angstrom": 2.229}, "Se": {"number": 0.949, "median_distance_angstrom": 2.284}, "Te": {"number": 0.692, "median_distance_angstrom": 2.538}}, "Se": {"P": {"number": 1.121, "median_distance_angstrom": 2.284}, "Se": {"number": 0.03, "median_distance_angstrom": 2.42}, "Te": {"number": 0.727, "median_distance_angstrom": 2.63}}, "Te": {"P": {"number": 0.118, "median_distance_angstrom": 2.538}, "Se": {"number": 0.105, "median_distance_angstrom": 2.63}, "Te": {"number": 2.031, "median_distance_angstrom": 2.851}}}, "spectrum": {"note": "Near and below the gap it includes the defect states that so fast a quench leaves.", "photon_energy_ev": [0.3, 0.8, 1.3, 1.8, 2.3, 2.8, 3.3], "epsilon_2": [0.0, 11.22, 13.589, 19.099, 20.035, 18.162, 14.171]}, "notes_on_the_results": {"remarks": ["1 of the 6 melts showed Bragg peaks at first, and ended amorphous only when cooled again, faster.", "Cell 1 gave no response to a field. Its gap in r²SCAN is under 0.25 eV, which is too narrow for a finite field.", "Cell 2 gave no response to a field. Its gap in r²SCAN is under 0.25 eV, which is too narrow for a finite field.", "Cell 3 gave no response to a field. Its gap in r²SCAN is under 0.25 eV, which is too narrow for a finite field.", "Cell 4 gave no response to a field. Its gap in r²SCAN is under 0.25 eV, which is too narrow for a finite field.", "HSE06's highest filled and lowest empty levels at Γ, which may be a defect's, lie 0.32, 0.41, 0.25, 0.37 eV apart in the cells. It puts the six levels on each side of the gap 0.25 eV further apart, on average, than r²SCAN does.", "The cells' own indices are 4.459, 5.028, 4.719, 4.631, and those cells' mean density is 5.355 g/cm³.", "These cells' mean spectrum absorbs at the index's wavelength (α is about 100,000 cm⁻¹), so that figure is the real part."]}, "run_times": ["melt and quench on a learned NEP in LAMMPS, and an anneal on PET-MAD-S 1.6, 6 runs (97 to 103 atoms): 612 to 913 s each on 4 vCPUs (Intel Xeon).", "r²SCAN+rVV10 relaxation in VASP, 6 runs (97 to 103 atoms): 1,241 to 5,869 s each on 16 vCPUs (AMD EPYC, Intel Xeon).", "a step, with no result, 4 runs: 120 to 146 s each on 16 vCPUs (AMD EPYC).", "r²SCAN+rVV10 elastic constants in VASP, 6 runs (97 to 103 atoms): 1,254 to 2,694 s each on 16 vCPUs (AMD EPYC, Intel Xeon).", "HSE06 levels in VASP, 4 runs (97 to 103 atoms): 192 to 396 s each on 16 vCPUs (AMD EPYC, Intel Xeon).", "r²SCAN optical spectrum in VASP, 4 runs (97 to 103 atoms): 498 to 1,045 s each on 16 vCPUs (AMD EPYC, Intel Xeon)."]}